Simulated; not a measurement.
{"formula": "Tl2Sn3Cl8", "space_group": "C2/m", "property": "relaxed structure and formation energy", "method": {"name": "r²SCAN+rVV10", "program": "our DFT code"}, "notes": ["A learned potential took the relaxation's first steps, and DFT finished it. No distortion of lower symmetry was looked for, except any that an order of spins or orbitals brings, so the crystal may be unstable against one.", "The values with spin–orbit coupling rest on a further run, with no atom moved. All the others leave it out. In our tests on six compounds, our DFT code and VASP differed by 0.01 eV per atom on average in the coupling's effect on the formation energy.", "The hull is built from a list of measured and predicted phases of these elements, in the same method. Most of those were relaxed by a learned potential and then loosely by DFT, which in a few left the potential's cell as it was.", "Without spin–orbit coupling, which lowers free atoms of Tl, Pb, Bi and Po, the cohesive energy is too high.", "A label such as Sn1 counts that element's sites, in the structure's order.", "The formation energy is relative to hcp Tl, grey Sn and Cl₂ molecules.", "Our list of phases has no other structure of this formula, so none was compared.", "Without spin–orbit coupling, the gap in r²SCAN+rVV10 of a halide of Tl or Pb is typically about 10% too narrow.", "With spin–orbit coupling a gap in r²SCAN+rVV10 is usually too narrow, so it needn't be nearer the real one than the gap without."], "caution": "Some of these results are doubtful; see the notes after them.", "structure": {"cell": {"a": 15.226, "b": 7.513, "c": 7.584, "beta": 109.76}, "sites": [["Tl", "4i", 0.2658, 0, 0.8064], ["Sn", "2a", 0, 0, 0], ["Sn", "4h", 0, 0.2345, 0.5], ["Cl", "4i", 0.1354, 0, 0.3618], ["Cl", "4i", 0.3966, 0, 0.5507], ["Cl", "8j", 0.1087, 0.2523, 0.8795]], "relaxed_in": "r²SCAN+rVV10", "before_relaxation": {"source": "a calculated one from the Alexandria database", "space_group": "C2/m", "cell": {"a": 15.641, "b": 8.554, "c": 7.34, "beta": 109.61}, "sites": [["Tl", "4i", 0.2712, 0, 0.8363], ["Sn", "2a", 0, 0, 0], ["Sn", "4h", 0, 0.2599, 0.5], ["Cl", "4i", 0.1092, 0, 0.4018], ["Cl", "4i", 0.3906, 0, 0.5509], ["Cl", "8j", 0.11, 0.2301, 0.901]]}}, "values": {"formation_energy_eV_per_atom": -1.154, "energy_above_hull_meV_per_atom": 84, "cohesive_energy_eV_per_atom": 3.12, "band_gap_eV": 2.7, "gap_is_direct": false, "least_direct_gap_eV": 2.71, "density_g_per_cm3": 4.27, "volume_Å3_per_atom": 31.4, "magnetic_order": "none", "formation_energy_with_spin_orbit_eV_per_atom": -1.118, "band_gap_with_spin_orbit_eV": 2.59, "least_direct_gap_with_spin_orbit_eV": 2.61, "dimensions_of_bonding": 3, "is_polar": false, "nearest_neighbours_Å": {"Sn–Cl": 2.65, "Tl–Cl": 3.12}, "neighbours": {"Tl": "6 Cl at 3.12 to 3.28 Å [distorted TlCl₆ trigonal prism]", "Sn1": "6 Cl (2 at 2.82 and 4 at 2.86 Å) [SnCl₆ octahedron, angles 83 to 97°]", "Sn2": "6 Cl (2 at 2.65, 2 at 2.80 and 2 at 3.15 Å)", "Cl1": "3 Sn (1 at 2.82 and 2 at 3.15 Å) and 1 Tl at 3.28 Å", "Cl2": "2 Sn at 2.65 Å (98° apart) and 1 Tl at 3.22 Å", "Cl3": "2 Sn at 2.80 and 2.86 Å and 2 Tl at 3.12 and 3.24 Å"}, "shortest_distances_of_other_pairs_Å": {"Sn–Sn": 3.52}, "lowest_mixture_of_other_formulas": [{"formula": "TlSn2Cl5", "space_group": "I4/mcm", "share_of_atoms": 0.862, "formation_energy_eV_per_atom": -1.239, "structure_is_by_analogy": true}, {"formula": "Tl3SnCl5", "space_group": "P4_1", "share_of_atoms": 0.139, "formation_energy_eV_per_atom": -1.229, "structure_is_by_analogy": true}], "energy_above_that_mixture_meV_per_atom": 84}, "notes_on_the_results": {"notes": ["The crystal's relaxation moved far from the starting structure.", "Through its 6 Cl, Tl shares edges with 2 Tl and 3 Sn, and corners with 7 Sn. Through its 6 Cl, Sn1 shares edges with 2 Tl and 4 Sn, and corners with 6 Tl. Through its 6 Cl, Sn2 shares edges with 2 Tl and 4 Sn, and corners with 4 Tl.", "No moments survive from a start with parallel spins.", "The band gap is indirect, from a point near k = (0, 0.25, 0) to Γ. At their nearest, the two edges' k-points lie 0.21 Å⁻¹ apart. The least direct gap lies at Γ. Here k is in the reciprocal axes of the conventional cell."], "on_the_method": {"known_error": "On compounds with a large volume per atom in our tests, it missed measured formation enthalpies by 0.06 eV per atom and volumes by 1.7% on average. Its competing phases and elements may have used any of our builds. Put on one zero, their energies agreed within 0.13 meV per atom in nine of ten, but about one magnetic run in fifty ended in another state."}}, "run_times": {"relaxation_and_ground_state": ["The learned potential PET-MAD, first guess at the structure, which DFT may not use (13 atoms): 11 s on 4 vCPUs (AMD EPYC).", "Our DFT code, r²SCAN+rVV10 single point, 2 runs (13 atoms): 9 s (16 k-points) and 14 s (24 k-points, spin-polarised) on 4 vCPUs (Intel Xeon 6975P-C).", "Our DFT code, r²SCAN+rVV10 relaxation, 2 runs (13 atoms): 22 s (3×3×3 k-mesh, 6 steps) and 45 s (24 k-points, 12 steps) on 4 vCPUs (Intel Xeon).", "Our DFT code, r²SCAN+rVV10 relaxation (13 atoms, 96 k-points, 2 steps): 3 s on one H100 GPU.", "Our DFT code, r²SCAN+rVV10 single point with band energies, 2 runs (13 atoms, 3×3×3 k-mesh): 7 s (bands at 14 k-points) and 21 s (bands at 79 k-points) on 4 vCPUs.", "Our DFT code, r²SCAN+rVV10+SOC single point with band energies (13 atoms, 16 k-points, bands at 11 k-points): 22 s on 4 vCPUs (Intel Xeon 6975P-C).", "Our DFT code, r²SCAN+rVV10+SOC single point with band energies (13 atoms, 16 k-points, with a search for the band edges over many further k-points): 9 s on 16 vCPUs (Intel Xeon 6975P-C).", "Together these used 12 vCPU-minutes and 3 s of an H100."]}}